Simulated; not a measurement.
{"formula": "SrLa2Se4", "space_group": "Cmcm", "property": "electric field gradients and quadrupole couplings", "method": {"name": "r²SCAN+rVV10", "program": "dft", "known_error": "In our tests on 74 crystals, 83 quadrupole couplings of various elements lay typically 10% from the measured ones, and within 25% four times in five, though small ones can be far off."}, "notes": ["The gradients are for atoms at rest. Vzz is the tensor's principal value of largest size. A coupling is the size of eQVzz/h, for the isotope's tabulated quadrupole moment Q (Stone, IAEA, INDC(NDS)-0833, 2021). A site's number counts its element's sites in the structure's order.", "The remaining notes are on the crystal's structure and ground state.", "The gap in r²SCAN+rVV10 is typically 20 to 30% too narrow, by our tests."], "caution": "The crystal's structure or ground state is in some doubt; see the notes after the results.", "structure": {"cell": {"a": 4.286, "b": 14.215, "c": 14.335}, "sites": [["Sr", "4c", 0, 0.1145, 0.25], ["La", "8f", 0, 0.3663, 0.0714], ["Se", "4a", 0, 0, 0], ["Se", "4c", 0, 0.463, 0.25], ["Se", "8f", 0, 0.2723, 0.6192]], "relaxed_in": "r²SCAN+rVV10", "starting_structure": "a calculated one from the Alexandria database"}, "values": {"sites": {"Sr": {"Vzz_1e21_V_per_m2": 5.23, "asymmetry": 0.53, "isotope": "87Sr", "quadrupole_coupling_size_MHz": 38.6, "highest_NQR_line_MHz": 6.28}, "La": {"Vzz_1e21_V_per_m2": -5.06, "asymmetry": 0.4, "Vzz_axis": "towards a neighbouring Se", "isotope": "139La", "quadrupole_coupling_size_MHz": 25.2, "highest_NQR_line_MHz": 5.31}, "Se1": {"Vzz_1e21_V_per_m2": -1.12, "asymmetry": 0.64}, "Se2": {"Vzz_1e21_V_per_m2": 2.41, "asymmetry": 0.76}, "Se3": {"Vzz_1e21_V_per_m2": -3.59, "asymmetry": 0.12}}}, "ground_state": {"method": "r²SCAN+rVV10", "program": "dft", "energy_above_hull_meV_per_atom": 82, "magnetic_order": "none"}, "notes_on_the_results": {"notes": ["The remaining notes are on the crystal's structure and ground state.", "The crystal lies 82 meV per atom above another structure of this formula, one from the Materials Project in space group I-42d."]}, "run_times": {"this_property": ["r²SCAN+rVV10 single point with electric field gradients (14 atoms, 96 k-points): 38 s on 4 vCPUs (AMD EPYC)."]}}